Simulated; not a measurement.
{"title": "HF breaking the last Ge–Ge back bond of (*Ge)GeH₂(OH), with H₂O as the proton's relay, on Ge(111), with one H on each top Ge atom", "sort": "cleavage of the last back bond", "process": "chemical etching, by neutral molecules or atoms in a vacuum, with no ions, light or solvent", "equation": "(*Ge)GeH₂(OH) + HF(g) + H₂O(g) → *GeH + GeH₂F(OH)(g) + H₂O(g)", "notation": "A star marks an atom that is bound to the rest of the solid, a dot a dangling bond, and (g) one molecule or atom in the gas.", "surface": "Ge(111), with one H on each top Ge atom. In place of one H, a further Ge atom with H, H and OH was bound to the surface.", "molecules": ["HF, hydrogen fluoride", "H₂O, water"], "series": [{"series": "A molecule breaks one of a surface atom's bonds (the etchant: HF; the surface: Ge(111), with one H on each top Ge atom; the site: 1; the bond: to *Ge (a back bond); the atom's end groups: H₂(OH); the atom's bonds to the solid: 1; the added atom: Ge)", "what_changes": "the proton's relay", "here": "H₂O"}, {"series": "A molecule breaks one of a surface atom's bonds (the etchant: HF; the proton's relay: H₂O; the surface: Ge(111), with one H on each top Ge atom; the site: 1; the bond: to *Ge (a back bond); the atom's bonds to the solid: 1; the added atom: Ge)", "what_changes": "the atom's end groups", "here": "H₂(OH)"}], "method": {"slab": "The slab was cut from the bulk crystal, with 3 bilayers and an H-capped back. The lowest bilayer and its H are held. For this record DFT relaxed all but the 27 held atoms of the slab's 76 (Ge₅₅H₂₀O), in a periodic cell of 12.00 by 12.00 Å at 120° (1.25 nm²) that is 27.5 Å high. The cell's sides and the held atoms' places were set beforehand, with our DFT code, another plane-wave PAW code.", "dft": "Plane-wave PAW DFT in VASP 6.6.1, with a cutoff of 500 eV, a 2×2 mesh of k-points shifted from Γ by 0.5 and 0.5 of a step, Gaussian smearing of 0.01 eV and a dipole correction. Each gas is one molecule in a box, at the same cutoff. The PAW datasets are VASP's F_GW_new, Ge_GW, Ge_d, H_GW and O_GW_new, whose projectors are applied in real space on slabs. Of an element's two, the one with the d shell as valence is for its atoms in the bonds that the search named, those that leave, those bound to N, O or F before the step, and a gas's. Structures were converged on r²SCAN+rVV10's own forces, to 0.045 eV/Å unless a doubt says otherwise, by our optimiser, in which a learned potential only chooses the next point. Each energy is then a single point from a fresh start, with its total moment held at a whole number. Where a closed shell on a slab had orbitals that polarise easily, or a narrow gap, a start with opposed moments was tried too, and a triplet if that won, if the gap was narrow or, in r²SCAN+rVV10, if one atom had filled and empty levels close together. A molecule with a small gap was tried at other total moments. Other methods began from r²SCAN+rVV10's moments, and on a slab kept an open shell's total. The lowest state is given, and that search can miss a lower one. The values in HSE06-D3(BJ), rev-vdW-DF2 and RPBE are such single points on r²SCAN+rVV10's structures, and not those methods' own minima or saddles. RPBE has no dispersion term, so can put a state that dispersion binds, as it does a large adsorbed molecule, far too high. Short launches in RPBE start each run, seed its spins, and print the charges of r²SCAN+rVV10's orbitals, which they then hold still. Their energies and forces, of which VASP can warn, aren't used. HSE06's exact exchange is on VASP's coarser grid (PRECFOCK = Fast), which by an estimate puts about 1% of such cases off by 0.02 to 0.05 eV, or over 10% of a small value.", "search": "Paths were searched with the potential PET-MAD (PET-MAD-S 1.6, learned from r²SCAN without spin), with D3(BJ) added. From 1 choice of reacting atoms it relaxed 166 poses with the bonds half made, tried to climb from 22 of them to saddles, and drove the bonds from 16 other starts, and found 14 paths, repeats included. 6 of the lowest paths were then tried in DFT. The record gives one that runs downhill from the gas if there is one, and otherwise the lowest, preferring those without side reactions. Each saddle has a negative curvature in DFT, and was followed down on both sides. A lower path, or another reaction altogether, may exist. Any barrier between the gas and the path's start wasn't searched for in DFT. Beside those counts, a second search from 31 new starts, with another learned potential, offered DFT two further paths. The lowest product was also sought by a second search, from new starts. Adsorbed forms were then sought again, by 236 relaxations on PET-MAD, this time also keeping those in which a proton passes to a base. DFT relaxed none of the new forms.", "clusters": "A value “on a cluster” is the slab's in HSE06-D3(BJ), plus the named method's less HSE06-D3(BJ)'s on H15FGe5O2, which is cut from each structure around the reacting atoms, with H on its 9 cut bonds. A gas is its own cluster. Those runs are PySCF's, all-electron and scalar-relativistic (X2C), with density fitting and no counterpoise correction. The functionals are in x2c-TZVPPall with added diffuse functions, and the VV10 and rVV10 terms are evaluated on densities that were converged without them. Whatever the cluster leaves out, such as most of a molecule's binding by dispersion, stays the hybrid's. As a test of the cut, the change from r²SCAN+rVV10 to HSE06-D3(BJ) in the barrier differs by 0.05 eV between cluster and slab, or 3% of that value. In six steps of deposition, ωB97M-V's values on a cluster lay a mean 0.07 eV (6%) from its values on the whole slab in our DFT code, mostly binding more, and 0.19 eV (25%) for one adsorption.", "zero_point_terms": "They are harmonic, from the vibrations of 14 atoms at and around the reacting bonds, with all the others held. DFT's are from central differences of 0.03 Å, which soften the turning of an X–H, so that a free H₂'s or HF's reads up to about 200i cm⁻¹. "}, "known_errors": ["Where 17 saddles from the same search were set against experiments, mostly for small molecules on silicon and metals, r²SCAN+rVV10's energy from the gas was off by 0.38 eV on average (70% of their mean size), and too low in 16. Against seven measured activation energies of eliminations from silanes, halodisilanes and germanes in the gas, r²SCAN+rVV10 with zero-point terms was off by 0.18 eV on average (8%), and missed our mark on the changes between like reactions (0.28 eV off, or about 100% of their mean size). On those molecules ωB97M-V (7%) and CCSD(T) (5%) met our marks. The highest step of one atom's removal didn't predict the measured activation energies of eight whole etches of Si and SiO₂, and missed our mark. Three of those, all by halogens or their atoms, had a stage for which no path to a stable product was found, and the other five were off by 0.8 eV on average (about 80%). These checks, and any counts of repeated searches, are from calculations in our DFT code, another code. The quickest 26 of 28 steps that were searched afresh in both codes had the same sort of outcome, though in one a search found only a part of the path. Their r²SCAN+rVV10 barriers and other energies differed by a mean 0.018 eV (under 2%), and by at most 0.05 eV but for two reaction energies (0.13 and 0.28 eV), whose searches probably found different products. The other 2 weren't compared.", "In a random 44 steps with a whole barrier, a harder search from another seed moved that by a mean 0.04 eV (3%), and lowered no highest saddle by over 0.05 eV, but in two it found only a barrier 0.3 or 0.5 eV (5 or 48%) higher. Of eight with a partial or stray path, it lowered one by 1.05 eV (75% of those barriers' mean). Of 11 with no barrier, it gave a saddle in one. ", "Energies are electronic ones, extrapolated to no smearing, with no zero-point, thermal or entropy terms and no spin–orbit coupling. They hold for this slab and coverage, and the slab's size wasn't varied for this case.", "A lower adsorbed form may still lie nearby. "], "reacting_bonds": {"mechanism_searched": "The reacting Ge atom gains F, and the Ge atom from which it parts gains H. The proton goes by way of H₂O, which takes it and gives up one of its own.", "site_and_mechanism": "by a relay", "bonds_to_form": ["Ge72–F77", "O79–H78", "Ge46–H80"], "bonds_to_break": ["F77–H78", "O79–H80", "Ge72–Ge46"]}, "outcome": "Two saddles were found on the path.", "values": [{"quantity": "barrier", "definition": "The energy of saddle 2 less that of the adsorbed complex. It's the path's largest rise from a minimum to a later saddle. The path itself starts 0.07 eV above the latter, and no barrier between those two was calculated. Each method takes its own largest such value, among the sound states that it calculated, so in HSE06-D3(BJ), rev-vdW-DF2, RPBE and ωB97M-V on a cluster it's from the adsorbed complex to saddle 1.", "eV": {"r²SCAN+rVV10": 1.6, "HSE06-D3(BJ)": 1.7, "rev-vdW-DF2": 1.47, "RPBE": 1.56, "ωB97M-V on a cluster": 1.69}, "agreement": "The slab's 3 methods with dispersion span 0.23 eV, or 14% of r²SCAN+rVV10's value.", "zero_point_term_to_add_eV": {"r²SCAN+rVV10": -0.01}}, {"quantity": "saddle's energy from the gas", "definition": "The energy of saddle 2 less that of the reactants apart. It's negative where the saddle lies below the gas's level. Each method takes its own largest such value, among the sound states that it calculated, so in HSE06-D3(BJ), rev-vdW-DF2, RPBE and ωB97M-V on a cluster it's from the reactants apart to saddle 1.", "eV": {"r²SCAN+rVV10": 0.52, "HSE06-D3(BJ)": 0.7, "rev-vdW-DF2": 0.46, "RPBE": 1.07, "ωB97M-V on a cluster": 0.76}, "agreement": "The slab's 3 methods with dispersion agree on the sign, and span 0.24 eV, or 46% of r²SCAN+rVV10's value. RPBE, without dispersion, has the same sign as r²SCAN+rVV10.", "zero_point_term_to_add_eV": {"r²SCAN+rVV10": 0.16}}, {"quantity": "reverse barrier", "definition": "The energy of saddle 2 less that of the path's end. It's the largest such rise on the way back from the path's end. Each method takes its own largest such value, among the sound states that it calculated, so in HSE06-D3(BJ), rev-vdW-DF2, RPBE and ωB97M-V on a cluster it's from the path's end to saddle 1.", "eV": {"r²SCAN+rVV10": 1.13, "HSE06-D3(BJ)": 1.15, "rev-vdW-DF2": 0.96, "RPBE": 1.23, "ωB97M-V on a cluster": 1.37}, "agreement": "The slab's 3 methods with dispersion span 0.19 eV, or 17% of r²SCAN+rVV10's value.", "zero_point_term_to_add_eV": {"r²SCAN+rVV10": 0.08}}, {"quantity": "largest rise", "definition": "Each method's own largest rise from one state to a later one, between the reactants and the products, among the states that it calculated. In r²SCAN+rVV10 it's from the adsorbed complex to saddle 2.", "eV": {"r²SCAN+rVV10": 1.6, "HSE06-D3(BJ)": 1.7, "rev-vdW-DF2": 1.47, "RPBE": 1.56, "ωB97M-V on a cluster": 1.69}, "agreement": "The slab's 3 methods with dispersion span 0.23 eV, or 14% of r²SCAN+rVV10's value.", "zero_point_term_to_add_eV": {"r²SCAN+rVV10": -0.01}}, {"quantity": "adsorption energy", "definition": "The energy of the adsorbed complex less that of the reactants apart. It's negative where the gas binds, before it reacts. Only places near the reacting sites were searched.", "eV": {"r²SCAN+rVV10": -1.08, "HSE06-D3(BJ)": -1.0, "rev-vdW-DF2": -1.01, "RPBE": -0.49, "ωB97M-V on a cluster": -0.93}, "agreement": "The slab's 3 methods with dispersion agree on the sign, and span 0.08 eV, or 7% of r²SCAN+rVV10's value. RPBE, without dispersion, has the same sign as r²SCAN+rVV10.", "zero_point_term_to_add_eV": {"r²SCAN+rVV10": 0.17}}, {"quantity": "reaction energy", "definition": "The energy of the products apart less that of the reactants apart. It's negative where the step releases energy. The surface after was relaxed from this path's end, and may not be in its lowest form.", "eV": {"r²SCAN+rVV10": -0.08, "HSE06-D3(BJ)": 0.13, "rev-vdW-DF2": -0.03, "RPBE": -0.33, "ωB97M-V on a cluster": -0.05}, "agreement": "The slab's 3 methods with dispersion disagree on the sign, and span 0.21 eV. RPBE, without dispersion, has the same sign as r²SCAN+rVV10.", "zero_point_term_to_add_eV": {"r²SCAN+rVV10": -0.01}}, {"quantity": "reaction energy before anything leaves", "definition": "The energy of the path's end less that of the reactants apart.", "eV": {"r²SCAN+rVV10": -0.61, "HSE06-D3(BJ)": -0.45, "rev-vdW-DF2": -0.5, "RPBE": -0.16, "ωB97M-V on a cluster": -0.61}, "agreement": "The slab's 3 methods with dispersion agree on the sign, and span 0.16 eV, or 26% of r²SCAN+rVV10's value. RPBE, without dispersion, has the same sign as r²SCAN+rVV10.", "zero_point_term_to_add_eV": {"r²SCAN+rVV10": 0.08}}, {"quantity": "desorption energy of what leaves", "definition": "The energy of the products apart less that of the path's end. It includes the surface's relaxation afterwards, and no barrier to it was searched for.", "eV": {"r²SCAN+rVV10": 0.53, "HSE06-D3(BJ)": 0.58, "rev-vdW-DF2": 0.47, "RPBE": -0.17, "ωB97M-V on a cluster": 0.57}, "agreement": "The slab's 3 methods with dispersion agree on the sign, and span 0.11 eV, or 21% of r²SCAN+rVV10's value. RPBE, without dispersion, has the opposite sign to r²SCAN+rVV10.", "zero_point_term_to_add_eV": {"r²SCAN+rVV10": -0.09}}], "rate_constants": {"about": "log₁₀ of rates in s⁻¹ over one saddle at one site, by harmonic transition-state theory. Each takes its method's energies, and r²SCAN+rVV10's quantum vibrations of the atoms that the zero-point terms cover, with those under 50 cm⁻¹ raised to that. The spread is that of the methods with dispersion. It isn't the whole error, since tunnelling, other paths, anharmonic motion and the other atoms' entropy are left out. None is given where a barrier is too low for the theory, or from a molecule that the method binds by under 3kT. They haven't been checked against measurements, and aren't rates of growth or etching.", "tables": [{"of": "From the adsorbed complex over saddle 2. The molecule can desorb instead, so this doesn't rank gases by how readily they react. In HSE06-D3(BJ) and ωB97M-V on a cluster another of the path's rises is larger, so there the step can be slower than this.", "rates": [{"celsius": 25, "log10_per_second": {"r²SCAN+rVV10": -15.1, "HSE06-D3(BJ)": -16.2, "rev-vdW-DF2": -12.6, "RPBE": -14.2, "ωB97M-V on a cluster": -15.0}, "spread_in_decades": 3.6}, {"celsius": 250, "log10_per_second": {"r²SCAN+rVV10": -3.6, "HSE06-D3(BJ)": -4.2, "rev-vdW-DF2": -2.2, "RPBE": -3.1, "ωB97M-V on a cluster": -3.5}, "spread_in_decades": 2.0}, {"celsius": 600, "log10_per_second": {"r²SCAN+rVV10": 2.5, "HSE06-D3(BJ)": 2.1, "rev-vdW-DF2": 3.3, "RPBE": 2.8, "ωB97M-V on a cluster": 2.5}, "spread_in_decades": 1.2}]}, {"of": "Backwards from the path's end over saddle 2. The molecule can desorb instead, so this doesn't rank gases by how readily they react. In HSE06-D3(BJ) and ωB97M-V on a cluster another of the path's rises is larger, so there the step can be slower than this.", "rates": [{"celsius": 25, "log10_per_second": {"r²SCAN+rVV10": -9.3, "HSE06-D3(BJ)": -9.2, "rev-vdW-DF2": -6.3, "RPBE": null, "ωB97M-V on a cluster": -11.8}, "spread_in_decades": 5.5}, {"celsius": 250, "log10_per_second": {"r²SCAN+rVV10": -0.8, "HSE06-D3(BJ)": -0.7, "rev-vdW-DF2": 0.9, "RPBE": null, "ωB97M-V on a cluster": -2.2}, "spread_in_decades": 3.1}, {"celsius": 600, "log10_per_second": {"r²SCAN+rVV10": 3.6, "HSE06-D3(BJ)": 3.6, "rev-vdW-DF2": 4.6, "RPBE": null, "ωB97M-V on a cluster": 2.7}, "spread_in_decades": 1.9}]}]}, "notes": ["A separate search over sites and conformers found no product of this equation alone that lies more than 0.05 eV below this path's."], "states": {"about": "All of these are r²SCAN+rVV10's, unless a key names another method. An atom's number is its place in the cell, and a bonded neighbour is any atom within about 1.3 times the sum of the covalent radii, which at a saddle can be a mere contact. Energies count from the surface before the step, with any arriving gas far away. An imaginary wavenumber is from DFT's curvature along a direction that the optimiser's model gave, so its size is roughly a lower limit. Stiff vibrations are the harmonic ones above 1300 cm⁻¹, of the atoms around the reacting bonds alone. A slab's gap and edges are those of the whole thin slab at its k-points, surface states and underside included, so they aren't the material's own. Those points omit Γ, so they can overstate even the slab's gap, and serve only to compare states. Where a molecule has no bound empty level, its LUMO is a state of its box. The dipole is the whole cell's, and is positive where its positive end is on top. Bader's charges are left out where their basins were doubtful, and on a slab with covalent bonds between like atoms, where their signs can mislead. Hirshfeld's are on another scale, and are usually several times smaller. ", "in_order": [{"state": "the surface before the step", "is": "a minimum", "lengths_Å": {"Ge72–Ge46": 2.43}, "stiff_vibrations_per_cm": [2079, 2137, 3752], "bonded_neighbours_Å": {"Ge46": "Ge72 2.43, Ge40 2.44, Ge39 2.44, Ge37 2.44", "Ge72": "H74 1.53, H73 1.54, O75 1.79, Ge46 2.43"}, "hirshfeld_charges_e": {"Ge46": -0.01, "Ge72": 0.29}, "gap_eV": {"r²SCAN+rVV10": 1.49, "HSE06-D3(BJ)": 1.82}, "band_edges_from_the_vacuum_eV": {"r²SCAN+rVV10": {"highest_filled": -4.89, "lowest_empty": -3.41}, "HSE06-D3(BJ)": {"highest_filled": -5.07, "lowest_empty": -3.25}}, "dipole_e_Å": -0.14}, {"state": "the first arriving gas", "is": "a molecule of HF", "lengths_Å": {"F77–H78": 0.92}, "stiff_vibrations_per_cm": [4055], "bonded_neighbours_Å": {"F77": "H78 0.92", "H78": "F77 0.92"}, "hirshfeld_charges_e": {"F77": -0.22, "H78": 0.22}, "homo_lumo_gap_eV": {"r²SCAN+rVV10": 9.72, "HSE06-D3(BJ)": 10.73}}, {"state": "the second arriving gas", "is": "a molecule of H₂O", "lengths_Å": {"O79–H80": 0.96}, "stiff_vibrations_per_cm": [1629, 3778, 3882], "bonded_neighbours_Å": {"O79": "H80 0.96, H81 0.96", "H80": "O79 0.96"}, "hirshfeld_charges_e": {"O79": -0.31, "H80": 0.15}, "homo_lumo_gap_eV": {"r²SCAN+rVV10": 7.19, "HSE06-D3(BJ)": 7.95}}, {"state": "the adsorbed complex", "is": "a minimum off the path, the lowest that was found with the gas whole, which may lie at another site", "energy_eV": -1.08, "lengths_Å": {"O79–H78": 1.53, "F77–H78": 0.97, "O79–H80": 0.96, "H81–O75": 1.68, "O79–O75": 2.67}, "stiff_vibrations_per_cm": [1654, 2091, 2127, 2993, 3274, 3714, 3833], "bonded_neighbours_Å": {"O75": "H76 0.97, Ge72 1.82", "F77": "H78 0.97", "H78": "F77 0.97", "O79": "H80 0.96, H81 0.99", "H80": "O79 0.96", "H81": "O79 0.99"}, "hirshfeld_charges_e": {"O75": -0.27, "F77": -0.23, "H78": 0.11, "O79": -0.23, "H80": 0.18, "H81": 0.11}, "gap_eV": {"r²SCAN+rVV10": 1.49, "HSE06-D3(BJ)": 1.82}, "dipole_e_Å": 0.16}, {"state": "the path's start", "is": "a minimum", "energy_eV": -1.01, "lengths_Å": {"Ge72–F77": 4.24, "O79–H78": 1.55, "Ge46–H80": 5.7, "F77–H78": 0.97, "O79–H80": 0.96, "Ge72–Ge46": 2.43}}, {"state": "saddle 1", "is": "a saddle", "energy_eV": 0.51, "lengths_Å": {"Ge72–F77": 1.92, "O79–H78": 1.1, "Ge46–H80": 3.77, "F77–H78": 1.26, "O79–H80": 1.0, "Ge72–Ge46": 2.81}, "angles_deg": {"H78–F77–Ge72": 128, "Ge46–Ge72–F77": 83, "F77–H78–O79": 174, "H80–O79–H78": 109, "O79–H80–Ge46": 83, "Ge72–Ge46–H80": 82}, "stiff_vibrations_per_cm": [1566, 1633, 1768, 2088, 2149, 3087, 3182, 3803], "bonded_neighbours_Å": {"Ge46": "Ge37 2.46, Ge40 2.47, Ge39 2.47, Ge72 2.81", "Ge72": "H73 1.53, H74 1.53, O75 1.79, F77 1.92, Ge46 2.81", "F77": "H78 1.26, Ge72 1.92", "H78": "O79 1.10, F77 1.26", "O79": "H81 0.99, H80 1.00, H78 1.10", "H80": "O79 1.00"}, "hirshfeld_charges_e": {"Ge46": -0.06, "Ge72": 0.39, "F77": -0.18, "H78": 0.13, "O79": -0.11, "H80": 0.14}, "gap_eV": {"r²SCAN+rVV10": 1.46, "HSE06-D3(BJ)": 1.79}, "dipole_e_Å": 0.06}, {"state": "intermediate 1", "is": "a minimum", "energy_eV": 0.45, "lengths_Å": {"Ge72–F77": 1.82, "O79–H78": 1.03, "Ge46–H80": 3.59, "F77–H78": 1.43, "O79–H80": 1.01, "Ge72–Ge46": 3.22}}, {"state": "saddle 2", "is": "a saddle", "energy_eV": 0.52, "lengths_Å": {"Ge72–F77": 1.83, "O79–H78": 1.04, "Ge46–H80": 2.79, "F77–H78": 1.4, "O79–H80": 0.99, "Ge72–Ge46": 3.36}, "angles_deg": {"H78–F77–Ge72": 129, "Ge46–Ge72–F77": 82, "F77–H78–O79": 174, "H80–O79–H78": 106, "O79–H80–Ge46": 118, "Ge72–Ge46–H80": 82}, "stiff_vibrations_per_cm": [1627, 1652, 2191, 2267, 2430, 2796, 3408, 3808], "bonded_neighbours_Å": {"Ge46": "Ge37 2.47, Ge39 2.48, Ge40 2.48", "Ge72": "H74 1.50, H73 1.51, O75 1.77, F77 1.83", "F77": "Ge72 1.83", "H78": "O79 1.04", "O79": "H80 0.99, H81 1.02, H78 1.04", "H80": "O79 0.99"}, "hirshfeld_charges_e": {"Ge46": -0.12, "Ge72": 0.46, "F77": -0.19, "H78": 0.14, "O79": -0.09, "H80": 0.17}, "gap_eV": {"r²SCAN+rVV10": 1.44, "HSE06-D3(BJ)": 1.77}, "dipole_e_Å": 0.44}, {"state": "the path's end", "is": "a minimum", "energy_eV": -0.61, "lengths_Å": {"Ge72–F77": 1.77, "O79–H78": 0.97, "Ge46–H80": 1.54, "F77–H78": 1.88, "O79–H80": 2.56, "Ge72–Ge46": 4.02}, "stiff_vibrations_per_cm": [1639, 2079, 2163, 2222, 3661, 3810, 3829], "bonded_neighbours_Å": {"Ge46": "H80 1.54, Ge37 2.43, Ge39 2.43, Ge40 2.44", "Ge72": "H74 1.51, H73 1.52, O75 1.76, F77 1.77", "F77": "Ge72 1.77", "H78": "O79 0.97", "O79": "H81 0.96, H78 0.97", "H80": "Ge46 1.54"}, "hirshfeld_charges_e": {"Ge46": 0.06, "Ge72": 0.48, "F77": -0.23, "H78": 0.11, "O79": -0.28, "H80": -0.06}, "gap_eV": {"r²SCAN+rVV10": 1.49, "HSE06-D3(BJ)": 1.82}, "dipole_e_Å": 0.1}, {"state": "the surface after the step", "is": "a minimum", "lengths_Å": {"Ge46–H80": 1.54}, "stiff_vibrations_per_cm": [2038], "bonded_neighbours_Å": {"Ge46": "H80 1.54, Ge39 2.44, Ge40 2.44, Ge37 2.44", "H80": "Ge46 1.54"}, "hirshfeld_charges_e": {"Ge46": 0.05, "H80": -0.06}, "gap_eV": {"r²SCAN+rVV10": 1.49, "HSE06-D3(BJ)": 1.82}, "band_edges_from_the_vacuum_eV": {"r²SCAN+rVV10": {"highest_filled": -4.69, "lowest_empty": -3.2}, "HSE06-D3(BJ)": {"highest_filled": -4.87, "lowest_empty": -3.05}}, "dipole_e_Å": 0.0}, {"state": "the first leaving gas", "is": "a molecule of GeH₃OF", "lengths_Å": {"Ge72–F77": 1.74}, "stiff_vibrations_per_cm": [2155, 2209, 3815], "bonded_neighbours_Å": {"Ge72": "H73 1.52, H74 1.52, F77 1.74, O75 1.76", "F77": "Ge72 1.74"}, "hirshfeld_charges_e": {"Ge72": 0.51, "F77": -0.27}, "homo_lumo_gap_eV": {"r²SCAN+rVV10": 7.46, "HSE06-D3(BJ)": 8.2}}, {"state": "the second leaving gas", "is": "a molecule of H₂O", "lengths_Å": {"O79–H78": 0.96}, "stiff_vibrations_per_cm": [1636, 3787, 3890], "bonded_neighbours_Å": {"H78": "O79 0.96", "O79": "H81 0.96, H78 0.96"}, "hirshfeld_charges_e": {"H78": 0.15, "O79": -0.31}, "homo_lumo_gap_eV": {"r²SCAN+rVV10": 7.18, "HSE06-D3(BJ)": 7.96}}]}, "structures": {"about": "Positions in Å of the reacting groups and the atoms that hold them, with the vacuum along +z. The minima and saddles are r²SCAN+rVV10's. The slab is periodic in its plane, so two bonded atoms may be printed a cell apart.", "the path's start": "Ge37 2.00 8.08 14.06; Ge39 4.00 4.62 14.05; Ge40 6.00 8.07 14.06; Ge46 4.00 6.92 14.86; Ge72 3.98 6.91 17.29; H73 2.78 6.15 17.87; H74 5.29 6.36 17.86; O75 3.87 8.61 17.86; H76 2.98 8.84 18.18; F77 1.88 10.24 18.86; H78 2.68 10.78 18.75; O79 4.12 11.25 18.43; H80 4.20 11.87 17.69; H81 4.41 10.38 18.09", "saddle 1": "Ge37 2.07 8.01 14.09; Ge39 4.00 4.71 14.10; Ge40 5.94 8.01 14.08; Ge46 4.00 6.93 15.17; Ge72 4.57 5.98 17.76; H73 3.52 4.91 17.48; H74 5.99 5.99 17.20; O75 5.06 5.77 19.47; H76 4.31 5.79 20.08; F77 3.64 7.57 18.28; H78 3.85 8.75 17.89; O79 3.96 9.82 17.62; H80 3.18 10.09 17.06; H81 4.78 9.98 17.09", "saddle 2": "Ge37 2.10 8.00 14.05; Ge39 3.99 4.72 14.10; Ge40 5.90 7.99 14.07; Ge46 3.98 6.93 15.23; Ge72 5.28 5.53 18.00; H73 3.94 4.88 17.73; H74 6.36 5.83 16.99; O75 6.09 4.81 19.39; H76 5.48 4.39 20.00; F77 4.88 7.18 18.69; H78 4.57 8.37 18.03; O79 4.26 9.28 17.62; H80 3.55 9.07 16.97; H81 5.01 9.70 17.08", "the path's end": "Ge37 2.00 8.09 14.06; Ge39 4.00 4.62 14.04; Ge40 6.00 8.09 14.10; Ge46 3.98 6.92 14.83; Ge72 5.12 5.35 18.34; H73 3.97 4.53 17.76; H74 6.20 5.91 17.45; O75 5.95 4.52 19.66; H76 5.36 4.01 20.22; F77 4.32 6.74 19.09; H78 4.06 8.36 18.17; O79 4.03 9.11 17.56; H80 3.92 6.86 16.36; H81 4.14 9.89 18.12"}, "run_times": ["relaxations with the learned potential PET-MAD and D3(BJ) (76 atoms): 77 s on 8 vCPUs (AMD EPYC).", "search for the step's paths with the learned potential PET-MAD and D3(BJ) (81 atoms): 5,957 s on 16 vCPUs (AMD EPYC).", "starts for a second search with the learned potential PET-MAD and D3(BJ) (81 atoms): 191 s on 8 vCPUs (AMD EPYC).", "searches for saddles and their ends with a learned potential, and not DFT (81 atoms): 228 s on one shared H100.", "single points on a second search's paths with the learned potential PET-MAD and D3(BJ) (81 atoms): 138 s on 4 vCPUs (Intel Xeon).", "search for the lowest product with the learned potential PET-MAD and D3(BJ), 2 runs (78 to 81 atoms): 90 to 110 s each on 16 vCPUs (AMD EPYC, Intel Xeon).", "first guesses at the step's saddles with the learned potential PET-MAD and D3(BJ) (78 atoms): 196 s on 16 vCPUs (Intel Xeon).", "relaxations with a learned potential, and not DFT (72 atoms): 13 s on one shared H100.", "checks of the proposed structures with the learned potential PET-MAD and D3(BJ) (78 atoms): 36 s on 8 vCPUs (AMD EPYC).", "search for adsorbed complexes with the learned potential PET-MAD and D3(BJ), 2 runs (81 atoms): 458 to 467 s each on 16 vCPUs (AMD EPYC).", "single points of a molecule or a capped cluster in HSE06-D3(BJ), ωB97M-V, r²SCAN+rVV10, in a triple-zeta basis, in PySCF, 6 runs (2 to 18 atoms): 7 to 199 s each on 8 vCPUs (AMD EPYC, Intel Xeon).", "single points of a molecule or a capped cluster in HSE06-D3(BJ), ωB97M-V, r²SCAN+rVV10, in a triple-zeta basis, in PySCF, 4 runs (23 atoms): 167 to 218 s each on 16 vCPUs (AMD EPYC)."]}